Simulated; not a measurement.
{"formula": "InAsO3", "space_group": "R3m", "property": "Seebeck coefficient against doping and temperature", "of": {"carriers": "electrons"}, "method": {"name": "Boltzmann equation at a constant relaxation time, on HSE06's bands with spin–orbit coupling, as our own script fitted them to its levels and r²SCAN's", "program": "The DFT code and BoltzTraP2 26.3.1", "known_error": "In our only tests with gaps over 1 eV in r²SCAN, on three oxides and TiCoSb, whose gaps reach 2.2 eV, it fell short of all 14 measured coefficients, typically by a third."}, "notes": ["BoltzTraP2 interpolated the bands from 421 k-points that symmetry leaves distinct, and misses further points near the edges by about 1 meV.", "Each mass is that of one parabolic band with as many electrons and the same conductivity or Seebeck coefficient.", "The values without an axis are for grains of all orientations side by side.", "While one sign of carrier conducts, the coefficient depends on how the relaxation time changes with energy, and not on its length. The second set of values has scattering in proportion to the density of states, which in doped crystals missed measurements by more, nearly always falling short, and sometimes had the wrong sign.", "The highest power factor is sought among the dopings of 10¹⁷ to 10²¹ per cm³ that give the coefficient the carriers' own sign, and leave the Fermi level within 0.5 eV of the gap.", "Doping only moves the Fermi level in the static crystal's bands, which is crude at 10²¹ per cm³. Phonon drag and polarons are left out, and whether the crystal can be so doped or so heated isn't calculated.", "The remaining notes are on the crystal's structure and ground state.", "The gap in r²SCAN is typically 20 to 30% too narrow, by our tests."], "caution": "Some of these results are doubtful; see the notes after them.", "values": {"net_doping_per_cm3": [1e+18, 1e+19, 1e+20, 1e+21], "seebeck_coefficient_microvolt_per_K": {"300 K": [-395, -205, -64, null], "600 K": [-485, -290, -118, null], "900 K": [-539, -342, -159, null]}, "seebeck_coefficient_with_scattering_by_density_of_states_microvolt_per_K": {"300 K": [-345, -162, -40, null], "600 K": [-435, -242, -80, null], "900 K": [-487, -291, -114, null]}, "seebeck_coefficient_by_axis_microvolt_per_K": {"a": {"300 K": [-395, -205, -64, null], "600 K": [-485, -290, -118, null], "900 K": [-538, -342, -159, null]}, "c": {"300 K": [-395, -205, -65, null], "600 K": [-486, -290, -118, null], "900 K": [-539, -343, -160, null]}}, "conductivity_over_relaxation_time_1e18_per_ohm_m_s": {"300 K": [0.06, 0.59, 5.6, null], "600 K": [0.058, 0.58, 5.5, null], "900 K": [0.056, 0.56, 5.3, null]}, "conductivity_over_relaxation_time_by_axis_1e18_per_ohm_m_s": {"a": {"300 K": [0.065, 0.65, 6.1, null], "600 K": [0.063, 0.63, 6.0, null], "900 K": [0.061, 0.6, 5.8, null]}, "c": {"300 K": [0.049, 0.49, 4.7, null], "600 K": [0.048, 0.48, 4.6, null], "900 K": [0.046, 0.46, 4.4, null]}}, "fermi_level_above_the_conduction_band_bottom_eV": {"300 K": [-0.05, 0.02, 0.16, null], "600 K": [-0.16, -0.04, 0.15, null], "900 K": [-0.29, -0.11, 0.12, null]}, "conductivity_mass_in_electron_masses": {"300 K": [0.47, 0.47, 0.5, null], "600 K": [0.49, 0.49, 0.51, null], "900 K": [0.51, 0.51, 0.53, null]}, "seebeck_mass_in_electron_masses": {"300 K": [0.46, 0.47, 0.47, null], "600 K": [0.47, 0.47, 0.48, null], "900 K": [0.47, 0.47, 0.48, null]}, "highest_power_factor_over_relaxation_time_1e10_W_per_m_K2_s": {"300 K": 2.8, "600 K": 7.8, "900 K": 14}, "doping_at_that_power_factor_per_cm3": {"300 K": 3e+19, "600 K": 8e+19, "900 K": 1e+20}, "seebeck_coefficient_at_that_power_factor_microvolt_per_K": {"300 K": -131, "600 K": -135, "900 K": -139}, "gap_of_these_bands_eV": 4.29}, "structure": {"cell": {"a": 5.813, "c": 7.986}, "sites": [["In", "3a", 0, 0, 0], ["As", "3a", 0, 0, 0.3554], ["O", "9b", 0.1885, 0.8115, 0.8898]], "relaxed_in": "r²SCAN", "starting_structure": "a calculated one from the Alexandria database"}, "ground_state": {"method": "r²SCAN", "program": "dft", "energy_above_hull_meV_per_atom": 39, "magnetic_order": "none"}, "notes_on_the_results": {"notes": ["The bands are r²SCAN's, corrected by a fit to HSE06's own levels at 102 k-points. Near the edges the fit misses a point that is left out of it by about 25 meV, on average.", "The bands have a gap of 4.29 eV, against a gap of 3.40 eV in r²SCAN with spin–orbit coupling.", "Within 0.3 eV of their bottom, the conduction bands have minima at Γ (one valley). Near the valence band's top the fit misses one of HSE06's own levels by 106 meV.", "A null Seebeck coefficient at one doping is where the Fermi level would lie over 0.5 eV beyond the gap, which wasn't calculated."]}, "run_times": {"this_property": ["r²SCAN+SOC single point with band energies, 3 runs (5 atoms, 112 k-points): from 14 s (bands at 18 k-points) to 20 s (bands at 58 k-points) on 4 vCPUs (Intel Xeon), summing to 49 s.", "r²SCAN+SOC single point with band energies, 3 runs (5 atoms, 112 k-points): from 7 s (bands at 172 k-points) to 10 s (bands at 94 k-points) on 16 vCPUs, summing to 25 s.", "Gaussian-process model of a hybrid's correction to the bands, 5 runs: 2 to 4 s each on 4 vCPUs (AMD EPYC), summing to 14 s.", "HSE06+SOC single point with band energies, 4 runs (5 atoms, 80 k-points, light settings): from 40 s to 96 s (both of those: bands at 20 k-points) on 16 vCPUs, summing to 4.5 min.", "BoltzTraP2, band interpolation and Boltzmann transport (5 atoms, 10 bands, 421 irreducible k-points): 11 s on 4 vCPUs (AMD EPYC).", "BoltzTraP2, band interpolation and search for valleys (5 atoms, 10 bands, 421 irreducible k-points): 7 s on 4 vCPUs (AMD EPYC).", "Together these used 85 vCPU-minutes."]}}